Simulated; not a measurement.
{"formula": "Mg3MnPd4", "space_group": "P4/mmm", "property": "plasma frequency and Fermi velocity", "method": {"name": "r²SCAN", "program": "The DFT code and BoltzTraP2 26.3.1", "known_error": "In our tests on 28 metals, its plasma frequencies missed the measured ones by 13% in the median and were mostly too high, most of all in the magnets Fe and FeSn, at 1.7 and 2.6 times the measured."}, "notes": ["BoltzTraP2 interpolated the bands from 2533 irreducible k-points. The sums over the Fermi surface are at 300 K, without spin–orbit coupling, averaged over magnetic domains. The plasma frequency is Drude's, unscreened. All electrons are taken to have one mean free path λ, which isn't calculated. Correlations that make electrons heavier are left out.", "These are the figures of the magnetic order that is given, and can change much with that order.", "The remaining notes are on the crystal's structure and ground state.", "r²SCAN can give a metal moments that are too large, or that the real one lacks, and can choose the wrong order."], "values": {"plasma_frequency_eV": 5.31, "rms_fermi_velocity_1e5_m_per_s": 7.9, "resistivity_times_mean_free_path_1e-16_ohm_m2": 14.6, "lowest_plasma_frequency_eV": 4.67, "highest_plasma_frequency_eV": 6.4, "resistivity_times_mean_free_path_along_best_axis_1e-16_ohm_m2": 10.9, "resistivity_times_mean_free_path_along_worst_axis_1e-16_ohm_m2": 17.5}, "structure": {"cell": {"a": 4.279, "c": 6.772}, "sites": [["Mg", "1a", 0, 0, 0], ["Mg", "1b", 0, 0, 0.5], ["Mg", "1c", 0.5, 0.5, 0], ["Mn", "1d", 0.5, 0.5, 0.5], ["Pd", "4i", 0, 0.5, 0.2535]], "relaxed_in": "r²SCAN", "starting_structure": "a calculated one from the Alexandria database"}, "ground_state": {"method": "r²SCAN", "program": "dft", "energy_above_hull_meV_per_atom": 17, "magnetic_order": "antiferromagnetic"}, "notes_on_the_results": {"notes": ["The plasma frequency is 4.67 eV in the ab plane and 6.40 along c, with a root mean square of 5.31. On their own k-mesh, these sums have 0.27 states per eV and atom at the Fermi level.", "The resistivity times λ is 17.5 × 10⁻¹⁶ Ω m² in the ab plane and 10.9 along c, with a harmonic mean of 14.6."]}, "run_times": {"this_property": ["r²SCAN single point with band energies, 18 runs (16 atoms, 384 k-points, spin-polarised): from 26 s (bands at 63 k-points) to 82 s (bands at 362 k-points) on 16 vCPUs (AMD EPYC), summing to 18 min.", "BoltzTraP2, band interpolation and Boltzmann transport, 5 runs (16 atoms, 18 bands): from 13 s (63 irreducible k-points) to 67 s (2,533 irreducible k-points) on 4 vCPUs (AMD EPYC), summing to 2.2 min.", "Together these used 5.0 vCPU-hours."]}}